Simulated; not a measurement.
{"formula": "Sr8RhPt2", "space_group": "C2/m", "property": "plasma frequency and Fermi velocity", "method": {"name": "r²SCAN", "program": "The DFT code and BoltzTraP2 26.3.1", "known_error": "In our tests on 28 metals, its plasma frequencies missed the measured ones by 13% in the median and were mostly too high, most of all in the magnets Fe and FeSn, at 1.7 and 2.6 times the measured."}, "notes": ["BoltzTraP2 interpolated the bands from 1059 irreducible k-points. The sums over the Fermi surface are at 300 K, without spin–orbit coupling. The plasma frequency is Drude's, unscreened. All electrons are taken to have one mean free path λ, which isn't calculated. Correlations that make electrons heavier are left out."], "structure": {"cell": {"a": 13.041, "b": 9.478, "c": 7.292, "beta": 107.88}, "sites": [["Sr", "4i", 0.1373, 0, 0.7533], ["Sr", "4i", 0.4265, 0, 0.2401], ["Sr", "8j", 0.1472, 0.2027, 0.2602], ["Rh", "2a", 0, 0, 0], ["Pt", "4i", 0.3162, 0, 0.5543]], "relaxed_in": "r²SCAN", "starting_structure": "a calculated one from the Alexandria database"}, "values": {"plasma_frequency_eV": 1.88, "rms_fermi_velocity_1e5_m_per_s": 3.49, "resistivity_times_mean_free_path_1e-16_ohm_m2": 51.6, "lowest_plasma_frequency_eV": 1.85, "highest_plasma_frequency_eV": 1.92, "resistivity_times_mean_free_path_along_best_axis_1e-16_ohm_m2": 50.0, "resistivity_times_mean_free_path_along_worst_axis_1e-16_ohm_m2": 54.9}, "ground_state": {"method": "r²SCAN", "program": "dft", "energy_above_hull_meV_per_atom": 19, "magnetic_order": "none"}, "notes_on_the_results": {"notes": ["The plasma frequency is 1.92 eV at 3° from c, 1.86 along b and 1.85 at 3° from the normal to the bc plane, with a root mean square of 1.88. On their own k-mesh, these sums have 0.43 states per eV and atom at the Fermi level.", "The resistivity times λ is 50.0 × 10⁻¹⁶ Ω m² along b, 50.0 normal to the ab plane and 54.9 along a, with a harmonic mean of 51.6."]}, "run_times": {"this_property": ["r²SCAN single point with band energies, 7 runs (11 atoms, 120 k-points): from 16 s (bands at 54 k-points) to 60 s (bands at 1,059 k-points) on 16 vCPUs, summing to 4.1 min.", "BoltzTraP2, band interpolation and Boltzmann transport, 4 runs (11 atoms, 5 bands): from 2 s (54 irreducible k-points) to 4 s (1,059 irreducible k-points) on 4 vCPUs (AMD EPYC), summing to 10 s.", "Together these used 66 vCPU-minutes."]}}